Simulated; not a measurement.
{"material": "amorphous Si₈₂Mg₁₈ oxide", "nominal_atomic_percent": {"Mg": 6.38, "O": 64.54, "Si": 29.08}, "how_its_cells_were_made": "The learned potential PET-MAD-S 1.6 cooled 6 melts of about 100 atoms (starting temperature 4000 to 4400 K) at 88 to 96 K/ps, with its pressure corrected to DFT's, to 45% of their starting temperature, and then to 300 K in a few ps. VASP, in r²SCAN+rVV10 without spin, then relaxed each glass's atoms and volume at 0 K. Springs kept the hot anions from pairing. So fast a quench leaves more disorder than a real glass has, and the composition may really crystallise or unmix.", "cell": "Number 2 of 6. One cell's values scatter about the glass's.", "atoms_in_the_cell": {"Mg": 7, "O": 65, "Si": 29}, "structure": {"method": "A learned potential's quench, last relaxed in r²SCAN+rVV10 by our DFT code.", "cubic_cell_side_angstrom": 11.234, "positions_angstrom": {"Mg": [[9.68, 1.9, 10.27], [4.58, 6.87, 2.21], [5.2, 3.93, 1.36], [2.05, 7.45, 10.99], [7.07, 0.91, 0.26], [1.34, 6.19, 2.23], [4.55, 2.01, 10.44]], "O": [[4.71, 0.21, 3.03], [3.14, 5.39, 2.98], [2.63, 10.14, 2.26], [9.34, 8.1, 1.42], [10.3, 9.0, 7.93], [10.2, 0.46, 7.51], [2.97, 8.79, 7.94], [0.17, 2.39, 6.14], [9.98, 7.45, 10.15], [1.8, 11.19, 8.54], [7.59, 8.28, 10.58], [3.32, 1.3, 0.98], [2.91, 9.65, 5.51], [7.07, 1.22, 7.61], [5.23, 8.89, 9.71], [4.42, 4.32, 5.06], [5.14, 8.65, 6.49], [0.36, 10.14, 5.92], [3.44, 1.92, 8.94], [2.01, 4.07, 6.85], [8.34, 3.96, 2.32], [2.27, 4.47, 9.37], [1.16, 0.56, 11.06], [6.89, 7.51, 8.09], [7.62, 1.45, 5.01], [1.23, 8.07, 1.38], [4.16, 2.95, 2.88], [1.14, 8.69, 3.84], [7.38, 8.07, 5.43], [4.92, 10.06, 0.9], [8.96, 10.05, 5.99], [1.91, 5.64, 0.42], [6.58, 3.48, 6.27], [10.09, 1.74, 1.39], [5.65, 2.0, 1.13], [1.5, 3.1, 0.35], [7.82, 1.3, 2.37], [2.07, 3.27, 4.44], [9.01, 2.76, 6.83], [8.29, 5.94, 0.46], [10.72, 2.59, 8.85], [8.19, 6.47, 3.07], [7.75, 10.3, 3.8], [10.81, 6.28, 2.86], [8.42, 0.47, 9.97], [1.11, 1.45, 2.39], [5.92, 0.71, 9.93], [2.59, 1.52, 6.44], [6.09, 5.48, 1.91], [1.04, 7.47, 9.01], [8.14, 2.65, 0.1], [9.57, 8.41, 4.03], [4.54, 4.27, 7.71], [0.28, 9.65, 10.13], [1.27, 7.7, 6.29], [9.91, 0.74, 3.77], [5.9, 6.06, 6.21], [3.99, 3.86, 11.17], [11.23, 10.4, 2.12], [4.68, 8.59, 3.11], [4.2, 11.01, 7.42], [7.18, 10.01, 8.49], [3.01, 6.26, 7.72], [2.82, 9.67, 10.54], [3.95, 7.63, 0.41]], "Si": [[7.57, 2.21, 6.44], [2.98, 4.66, 7.97], [6.33, 7.57, 6.55], [10.29, 10.24, 6.86], [1.74, 1.62, 0.89], [9.6, 7.28, 2.86], [3.04, 0.86, 7.87], [1.7, 2.78, 5.96], [4.25, 9.95, 2.44], [8.27, 0.61, 3.81], [7.15, 0.33, 8.95], [10.39, 2.09, 7.39], [8.37, 9.15, 4.8], [6.75, 8.65, 9.23], [3.87, 9.56, 6.82], [10.92, 8.41, 9.28], [2.44, 4.3, 10.96], [7.72, 5.45, 1.93], [4.47, 1.52, 2.13], [1.23, 9.33, 2.35], [8.63, 2.55, 1.6], [1.58, 10.61, 10.02], [4.3, 9.06, 11.01], [8.8, 7.45, 0.05], [10.89, 0.72, 2.47], [2.04, 7.51, 7.69], [1.41, 9.06, 5.37], [5.38, 4.54, 6.34], [3.38, 4.06, 3.88]]}}, "density": {"method": "The volume that VASP's r²SCAN+rVV10 gave after the learned potential's quench.", "known_error": "It was 4% from the measured density (root mean square) in 45 oxide glasses and dense films.", "g_per_cm3": 2.37}, "thermal_conductivity": {"method": "Calculated by the harmonic theory of Allen and Feldman, in r²SCAN+rVV10 without spin, by our plane-wave PAW DFT code. That relaxed the cell's atoms again at its volume, to 0.003 eV/Å, and found its force constants by perturbation theory, at 500 eV and Γ. They were interpolated to 4×4×4 wavevectors, with the long-ranged forces of the Born charges. A mode's diffusivity sums its couplings to the others by the heat flux, and we gave that sum's delta function a Gaussian's standard deviation of 1.4 meV, which is four spacings of the lower half of the modes. The modes have Bose–Einstein statistics, and the structure is frozen at every temperature. Anharmonicity, the long free paths of sound waves, any electrons' heat and a film's interfaces are left out.", "known_error": "It usually reads low, and it failed its check on films. For about 55 bulk oxide glasses at room temperature, it gave a median 0.8 of the measured value, and 0.65 to 1.1 for eight in ten. About a quarter of those were measured as diffusivities, which we multiplied by our own heat capacities. For 19 oxide and nitride films the median was 0.8 too, but that range was 0.5 to 1.6, and it predicted the changes between one laboratory's films no better than assuming none. In–Zn and In–Ga–Zn oxides read 0.45 to 0.75, and no oxide of Hf or Zr could be checked. Other temperatures are nearly unchecked, and the cold values can be much lower still, as Si₃N₄'s was at 100 K.", "at_300_k_w_per_m_k": 0.939, "along_x_y_and_z_at_300_k_w_per_m_k": [0.856, 1.06, 0.901], "by_temperature_w_per_m_k": {"100 K": 0.469, "150 K": 0.654, "200 K": 0.78, "250 K": 0.871, "300 K": 0.939, "400 K": 1.03, "500 K": 1.09, "600 K": 1.13}}, "dielectric_response": {"method": "Perturbation theory in r²SCAN+rVV10 by our DFT code, on a shifted 2×2×2 mesh, with the ions' part from the harmonic modes at Γ. One soft mode can dominate that part in a cell.", "known_error": "These weren't themselves checked against measurements. In 356 oxide cells both constants were a median 2% above those of a method in VASP, whose static constant erred by about 25% against measured oxides. That one was 1.6 to 1.8 times too high for five of nine films with much La or Zr, and only 0.4 to 0.6 of the four highest measured constants, those of Nb₂O₅, SrTa₂O₆, LaLuO₃ and a bismuth borate.", "electronic_dielectric_constant": 2.26, "static_dielectric_constant": 4.5, "mean_born_charges_e": {"Mg": 1.95, "O": -1.63, "Si": 3.18}}, "run_times": ["r²SCAN+rVV10 relaxation, perturbation theory with a field and Allen–Feldman sums in our DFT code (101 atoms): 486 s on 16 vCPUs (AMD EPYC)."]}